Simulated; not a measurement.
{"formula": "K2ZnCl4", "space_group": "Pnma", "property": "lattice thermal conductivity", "of": {"temperature_K": 300}, "method": {"name": "harmonic phonons by finite displacements in r²SCAN+rVV10", "program": "Our DFT code for the forces and phonopy 4.13 for the interpolation, with our own scripts for the force constants and sums", "known_error": "In our tests of r²SCAN, 11 of 136 crystals with a measured structure had an imaginary mode, and in 7 crystals whose lowest mode was at 20i to 73i cm⁻¹, VASP's lay within 9 cm⁻¹ of it."}, "notes": ["The remaining notes are on the crystal's structure and ground state.", "A real form can lie above another if it is made at high pressure or temperature. DFT can also misrank two forms, as r²SCAN puts rutile above anatase, and hcp Co above bcc.", "The gap of a halide in r²SCAN+rVV10 is typically 25 to 35% too narrow, by our tests."], "caution": "Some of these results are doubtful; see the notes after them.", "structure": {"cell": {"a": 8.831, "b": 7.013, "c": 12.403}, "sites": [["K", "4c", 0.0192, 0.25, 0.1785], ["K", "4c", 0.3845, 0.25, 0.9303], ["Zn", "4c", 0.2838, 0.25, 0.5747], ["Cl", "4c", 0.0362, 0.25, 0.9204], ["Cl", "4c", 0.1861, 0.25, 0.4052], ["Cl", "8d", 0.1775, 0.5062, 0.6538]], "relaxed_in": "r²SCAN+rVV10", "starting_structure": "a calculated one from the Materials Project"}, "values": {"conductivity_W_per_m_K": null}, "ground_state": {"method": "r²SCAN+rVV10", "program": "our DFT code", "energy_above_hull_meV_per_atom": 8, "magnetic_order": "none"}, "notes_on_the_results": {"notes": ["No conductivity was calculated, since the Boltzmann equation needs every phonon to be real.", "There are imaginary modes at 5 of the 8 wavevectors that were calculated. The lowest calculated mode is 35i cm⁻¹ at Γ. It has 79% of its kinetic energy on Cl and 19% on K, and moves the atoms mostly along b. Cl moves furthest. So the crystal would distort at 0 K, unless zero-point motion prevents it. Heat can make such a structure stable, which harmonic phonons can't show.", "The remaining notes are on the crystal's structure and ground state.", "The crystal lies 8 meV per atom above another structure of this formula, in space group Pna2_1."]}, "run_times": {"this_property": ["Our DFT code, r²SCAN+rVV10 single point (28 atoms, 16 k-points): 34 s on 4 vCPUs (Intel Xeon).", "Our DFT code, r²SCAN+rVV10 single point, 109 runs: from 10 s (28 atoms, 16 k-points) to 51 s (56 atoms, 8 k-points) on 16 vCPUs, summing to 38 min.", "Our DFT code, r²SCAN DFPT permittivity and Born charges with their ground state (28 atoms, 18 k-points, further k-points of its own for the field's response): 34 s on 16 vCPUs (AMD EPYC).", "phonopy, phonon spectrum and thermal properties from given force constants (28 atoms): 5 s on 4 vCPUs (AMD EPYC).", "phonopy, phonon density of states from given force constants (28 atoms): 2 s on 4 vCPUs (Intel Xeon).", "Together these used 10 vCPU-hours."]}}